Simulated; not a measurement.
{"material": "Hf0.5Zr0.5O2 with Mo on 12.5% of the cation sites and compensating vacancies on 6.25% of the cation sites, stress-free", "series": ["Hf0.5Zr0.5O2 with 2n Mo on cation sites and n cation vacancies, in a cell of 32 formula units, stress-free: the number n changes", "Fluorite oxides with 4 Mo on cation sites and 2 cation vacancies, in a cell of 32 formula units, stress-free: the host changes"], "method": "Plane-wave PAW DFT in our DFT code, with static nuclei, in a neutral periodic cell of 32 formula units, Zr14Hf12Mo4O64. Structures were searched with the learned potential PET-MAD, which also proposed the steps, and relaxed on r²SCAN+rVV10's forces at the k-point (¼, ¼, ¼). Values in r²SCAN, PBEsol and LDA are each relaxed again in that functional, on its own lattice, and HSE06's are single points on the r²SCAN+rVV10 structures. Energies, gaps and charges are taken on four k-points that include Γ, after a search for lower electronic states, which also tries spin in the main method, and in the others if the gap is narrow. A gap is between the last filled and the first empty level there, a defect's included. The smooth cutoff is centred at 570 eV, or 510 eV in HSE06. The cell's edges are free and its angles held, but for the monoclinic phase's own. The polar phase's long axis is a, its polar and spacer layers alternate along b, and its polar axis is c. Space groups are those of the pure oxides. Each phase was tested for a plateau by relaxing its atoms further, towards 0.001 eV/Å, and then its cell if they moved, and any fall of over 0.5 meV per formula unit was kept. The cations are in one fixed quasi-random arrangement. Coordinations are Hoppe's effective ones, with their weighted bond lengths. PET-MAD tried each compensating vacancy or guest anion on each site in turn, separately in each stress-free phase. The search for the tetragonal phase leans against forms in which Hf and Zr lose their eighth bond, and of two searches for a sevenfold phase, one that keeps it whole is preferred to one that half collapses. Two cells' levels are lined up by the mean electrostatic potential at their O atoms. There is no vibrational, surface or interface energy.", "known_errors": ["The checks against measurements give mean differences, for r²SCAN+rVV10 unless another method is named. Our marks were set beforehand. A value's is in brackets, and changes between compositions or stresses have to be within 50% of their size, with 80% going the right way.", "The polar phase's lattice constants, against measured ones of HfO2 with Ce, Y or Zr and of ZrO2: 0.6% off on 16 values (mark 1%). This met our marks.", "The HSE06 gap, against a film of Hf0.5Zr0.5O2: 6% too high on 1 value (mark 10%). This met our marks.", "The tetragonal phase's energy over the monoclinic's at 0 K, against the heats of that change in hot HfO2 and ZrO2: 28% too high on 2 values (mark 30%); the change is 98% off. This missed our marks.", "Whether the dopants with which one lab found a high remanent polarisation (Y, La, Sr, Ba, Nd, Sm and Er) favour polar over monoclinic HfO2, at 6.25%, more than those with a low one (Al, Ga, In, Mg, Co and Ni): 42 of 42 pairs go the right way. This met our marks. The order within either group wasn't tested.", "Which way HfO2's phases move with more Y, Sr, Ba, Mg or Ce, against experiment: 5 of 6 go the right way. This met our marks. The wrong one is Mg's.", "Other dopants weren't checked, nor the effects of vacancies or strain.", "VASP's r²SCAN+rVV10 differs by 6% on 23 energies (of 36 meV per formula unit on average).", "In undoped crystals, on 33 energies (of 47 meV per formula unit on average), the differences from the RPA are 6% for r²SCAN+rVV10, 33% for r²SCAN, 13% for PBEsol, 35% for LDA and 50% for HSE06.", "A doped cell's stress-free phases are searched twice, the second time harder. So a lower form may remain.", "Another quasi-random arrangement of the dopants changed 84 energies between phases by 24% on average, and 28 meV per formula unit at most."], "doubts": ["Some of these results are doubtful; see the notes after them."], "energy_over_the_polar_phase_meV_per_formula_unit": {"monoclinic (P2₁/c)": {"r²SCAN+rVV10": -71.7, "r²SCAN": -74.0, "PBEsol": -78.7, "LDA": -72.0, "HSE06": -78.5, "methods_agree_on_the_sign": "yes"}, "antipolar orthorhombic (Pbca)": {"r²SCAN+rVV10": 0.8, "r²SCAN": 20.5, "PBEsol": 2.3, "LDA": -11.9, "HSE06": 38.6, "methods_agree_on_the_sign": "no"}, "tetragonal (P4₂/nmc)": {"r²SCAN+rVV10": -27.8, "r²SCAN": -20.5, "PBEsol": -24.7, "LDA": -29.6, "HSE06": -19.6, "methods_agree_on_the_sign": "yes"}, "non-polar orthorhombic (Pbcn)": {"r²SCAN+rVV10": -11.0, "r²SCAN": -13.9, "PBEsol": -8.6, "LDA": 1.9, "HSE06": -16.9, "methods_agree_on_the_sign": "too close to tell"}}, "lowest_of_these": {"r²SCAN+rVV10": "monoclinic", "r²SCAN": "monoclinic", "PBEsol": "monoclinic", "LDA": "monoclinic", "HSE06": "monoclinic"}, "r²SCAN+rVV10_over_the_polar_phase_in_two_other_quasi_random_arrangements_searched_once_meV_per_formula_unit": [{"monoclinic": -12.8, "antipolar": 23.8, "tetragonal": -21.3, "Pbcn": 54.3}, {"monoclinic": -18.1, "antipolar": 16.5, "tetragonal": -9.4, "Pbcn": 43.1}], "changes": {"from": "Hf0.5Zr0.5O2, stress-free", "the monoclinic (P2₁/c) phase's energy over the polar phase's, in meV per formula unit": {"r²SCAN+rVV10": -32.8, "r²SCAN": -18.3, "PBEsol": -22.3, "LDA": -27.8, "HSE06": -12.9, "methods_agree_on_the_sign": "yes"}, "the antipolar orthorhombic (Pbca) phase's energy over the polar phase's, in meV per formula unit": {"r²SCAN+rVV10": 17.6, "r²SCAN": 33.5, "PBEsol": 16.3, "LDA": 4.0, "HSE06": 49.1, "methods_agree_on_the_sign": "yes"}, "the tetragonal (P4₂/nmc) phase's energy over the polar phase's, in meV per formula unit": {"r²SCAN+rVV10": -81.7, "r²SCAN": -76.9, "PBEsol": -75.2, "LDA": -68.8, "HSE06": -73.8, "methods_agree_on_the_sign": "yes"}, "the non-polar orthorhombic (Pbcn) phase's energy over the polar phase's, in meV per formula unit": {"r²SCAN+rVV10": -99.3, "r²SCAN": -60.4, "PBEsol": -94.1, "LDA": -141.7, "HSE06": -36.4, "methods_agree_on_the_sign": "yes"}, "the polar phase's gap, in eV": {"r²SCAN+rVV10": -2.48, "r²SCAN": -2.38, "PBEsol": -2.17, "LDA": -2.51, "HSE06": -2.62, "methods_agree_on_the_sign": "yes"}, "the polar phase's last filled and first empty levels, in eV": {"HSE06": [0.36, -2.26]}}, "phases": {"polar orthorhombic (Pca2₁)": {"search": "PET-MAD relaxed 147 starts, of which 125 kept this phase, and r²SCAN+rVV10 refined 15.", "r²SCAN+rVV10": {"a_b_c_A": [5.403, 4.989, 5.089], "volume_per_cation_site_A3": 34.29, "by_element": {"Mo": {"coordination": 5.2, "bond_A": 1.881, "bader_charge_e": 2.88}, "Hf": {"coordination": 6.2, "bond_A": 2.109, "bader_charge_e": 2.72}, "Zr": {"coordination": 6.1, "bond_A": 2.116, "bader_charge_e": 2.69}, "O": {"coordination": 2.8, "bond_A": 2.06, "bader_charge_e": -1.28}}, "mean_anion_shifts_from_fluorite_A": {"tetragonal_along_a": 0.434, "polar_along_c": 0.183, "antipolar_along_c": 0.305}, "rms_shift_from_the_pure_phase_A": 0.32}, "r²SCAN": {"a_b_c_A": [5.444, 4.998, 5.109]}, "PBEsol": {"a_b_c_A": [5.397, 4.983, 5.085]}, "LDA": {"a_b_c_A": [5.228, 4.952, 5.002]}, "gap_eV": {"r²SCAN+rVV10": 2.1, "r²SCAN": 2.2, "PBEsol": 1.86, "LDA": 1.54, "HSE06": 3.1}, "lowest_sites_found": [{"what": "cation vacancy", "bonded_sites": ["O", "O", "O", "O", "O", "O", "O"], "nearest_dopant_A": 3.6, "nearest_vacancy_A": 7.4}, {"what": "cation vacancy", "bonded_sites": ["O", "O", "O", "O", "O", "O", "O"], "nearest_dopant_A": 3.7, "nearest_vacancy_A": 7.4}]}, "monoclinic (P2₁/c)": {"search": "PET-MAD relaxed 147 starts, of which 147 kept this phase, and r²SCAN+rVV10 refined 4.", "r²SCAN+rVV10": {"a_b_c_A": [5.298, 5.069, 5.18], "angles_deg": [90.0, 90.0, 98.6], "volume_per_cation_site_A3": 34.39, "by_element": {"Mo": {"coordination": 4.5, "bond_A": 1.852, "bader_charge_e": 2.82}, "Hf": {"coordination": 6.6, "bond_A": 2.122, "bader_charge_e": 2.72}, "Zr": {"coordination": 6.6, "bond_A": 2.129, "bader_charge_e": 2.68}, "O": {"coordination": 2.9, "bond_A": 2.071, "bader_charge_e": -1.27}}}, "r²SCAN": {"a_b_c_A": [5.341, 5.096, 5.179], "angles_deg": [90.0, 90.0, 98.7]}, "PBEsol": {"a_b_c_A": [5.3, 5.073, 5.17], "angles_deg": [90.0, 90.0, 99.0]}, "LDA": {"a_b_c_A": [5.234, 5.027, 5.134], "angles_deg": [90.0, 90.0, 99.1]}, "gap_eV": {"r²SCAN+rVV10": 2.04, "r²SCAN": 2.12, "PBEsol": 1.78, "LDA": 1.68, "HSE06": 3.01}, "last_filled_and_first_empty_levels'_shifts_from_the_polar_phase_eV": {"HSE06": [-0.02, -0.11]}, "lowest_sites_found": [{"what": "cation vacancy", "bonded_sites": ["O", "O", "O", "O", "O", "O", "O"], "nearest_dopant_A": 3.3, "nearest_vacancy_A": 3.9}, {"what": "cation vacancy", "bonded_sites": ["O", "O", "O", "O", "O", "O", "O"], "nearest_dopant_A": 3.3, "nearest_vacancy_A": 3.9}]}, "antipolar orthorhombic (Pbca)": {"search": "PET-MAD relaxed 147 starts, of which 147 kept this phase, and r²SCAN+rVV10 refined 16.", "r²SCAN+rVV10": {"a_b_c_A": [5.231, 4.981, 5.049], "volume_per_cation_site_A3": 32.89, "by_element": {"Mo": {"coordination": 5.6, "bond_A": 1.937, "bader_charge_e": 2.83}, "Hf": {"coordination": 6.6, "bond_A": 2.123, "bader_charge_e": 2.72}, "Zr": {"coordination": 6.6, "bond_A": 2.137, "bader_charge_e": 2.68}, "O": {"coordination": 3.0, "bond_A": 2.088, "bader_charge_e": -1.27}}}, "r²SCAN": {"a_b_c_A": [5.242, 4.999, 5.068]}, "PBEsol": {"a_b_c_A": [5.224, 4.98, 5.044]}, "LDA": {"a_b_c_A": [5.184, 4.938, 4.995]}, "gap_eV": {"r²SCAN+rVV10": 1.97, "r²SCAN": 2.01, "PBEsol": 1.75, "LDA": 1.71, "HSE06": 2.96}, "last_filled_and_first_empty_levels'_shifts_from_the_polar_phase_eV": {"HSE06": [-0.01, -0.16]}, "lowest_sites_found": [{"what": "cation vacancy", "bonded_sites": ["O", "O", "O", "O", "O", "O", "O"], "nearest_dopant_A": 3.7, "nearest_vacancy_A": 7.3}, {"what": "cation vacancy", "bonded_sites": ["O", "O", "O", "O", "O", "O", "O"], "nearest_dopant_A": 3.5, "nearest_vacancy_A": 7.3}]}, "tetragonal (P4₂/nmc)": {"search": "PET-MAD relaxed 163 starts, of which 133 kept this phase, and r²SCAN+rVV10 refined 11.", "r²SCAN+rVV10": {"a_b_c_A": [5.064, 5.072, 5.254], "volume_per_cation_site_A3": 33.74, "by_element": {"Mo": {"coordination": 4.8, "bond_A": 1.849, "bader_charge_e": 2.85}, "Hf": {"coordination": 6.6, "bond_A": 2.128, "bader_charge_e": 2.74}, "Zr": {"coordination": 6.3, "bond_A": 2.134, "bader_charge_e": 2.69}, "O": {"coordination": 2.8, "bond_A": 2.066, "bader_charge_e": -1.28}}, "rms_shift_from_the_pure_phase_A": 0.35, "share_of_Hf_and_Zr_with_eight_bonds_of_those_that_vacancies_allow": 0.46}, "r²SCAN": {"a_b_c_A": [5.078, 5.085, 5.283]}, "PBEsol": {"a_b_c_A": [5.062, 5.066, 5.249]}, "LDA": {"a_b_c_A": [5.02, 5.025, 5.172]}, "gap_eV": {"r²SCAN+rVV10": 2.41, "r²SCAN": 2.45, "PBEsol": 2.14, "LDA": 2.1, "HSE06": 3.4}, "last_filled_and_first_empty_levels'_shifts_from_the_polar_phase_eV": {"HSE06": [-0.11, 0.18]}, "lowest_sites_found": [{"what": "cation vacancy", "bonded_sites": ["O", "O", "O", "O", "O", "O", "O", "O"], "nearest_dopant_A": 3.6, "nearest_vacancy_A": 6.2}, {"what": "cation vacancy", "bonded_sites": ["O", "O", "O", "O", "O", "O", "O", "O"], "nearest_dopant_A": 3.6, "nearest_vacancy_A": 6.2}]}, "non-polar orthorhombic (Pbcn)": {"search": "PET-MAD relaxed 155 starts, of which 105 kept this phase, and r²SCAN+rVV10 refined 6.", "r²SCAN+rVV10": {"a_b_c_A": [5.414, 4.991, 5.104], "volume_per_cation_site_A3": 34.49, "by_element": {"Mo": {"coordination": 5.0, "bond_A": 1.87, "bader_charge_e": 2.87}, "Hf": {"coordination": 6.1, "bond_A": 2.1, "bader_charge_e": 2.73}, "Zr": {"coordination": 5.9, "bond_A": 2.11, "bader_charge_e": 2.68}, "O": {"coordination": 2.7, "bond_A": 2.052, "bader_charge_e": -1.28}}}, "r²SCAN": {"a_b_c_A": [5.466, 4.995, 5.128]}, "PBEsol": {"a_b_c_A": [5.406, 4.99, 5.102]}, "LDA": {"a_b_c_A": [5.309, 4.962, 5.049]}, "gap_eV": {"r²SCAN+rVV10": 2.25, "r²SCAN": 2.31, "PBEsol": 1.96, "LDA": 1.87, "HSE06": 3.26}, "last_filled_and_first_empty_levels'_shifts_from_the_polar_phase_eV": {"HSE06": [0.05, 0.2]}, "lowest_sites_found": [{"what": "cation vacancy", "bonded_sites": ["O", "O", "O", "O", "O", "O"], "nearest_dopant_A": 3.6, "nearest_vacancy_A": 5.0}, {"what": "cation vacancy", "bonded_sites": ["O", "O", "O", "O", "O", "O"], "nearest_dopant_A": 3.3, "nearest_vacancy_A": 5.0}]}}, "r²SCAN+rVV10_structure_of_the_polar_phase": {"cell_A": [[10.807, 0.0, 0.0], [0.0, 9.977, 0.0], [0.0, 0.0, 10.177]], "fractional_positions": {"Mo": "0.0302 0.9993 0.0158; 0.2063 0.5128 0.2601; 0.5467 0.4843 0.4974; 0.4659 0.7426 0.7347", "Hf": "0.0267 0.0055 0.5021; 0.9626 0.2408 0.7576; 0.0043 0.5085 0.4941; 0.2660 0.2369 0.4987; 0.2582 0.7405 0.4840; 0.4706 0.2402 0.7501; 0.5325 0.5034 0.9958; 0.4792 0.7390 0.2372; 0.7178 0.0064 0.7655; 0.7555 0.2670 0.0172; 0.7758 0.2180 0.4970; 0.7780 0.7543 0.0239", "Zr": "0.9943 0.2363 0.2527; 0.0069 0.5189 0.0040; 0.9793 0.7513 0.7381; 0.2555 0.0199 0.2464; 0.2344 0.0067 0.7484; 0.2774 0.2601 0.0137; 0.2109 0.4933 0.7503; 0.2659 0.7386 0.9870; 0.5104 0.9994 0.0180; 0.5177 0.0163 0.4783; 0.7369 0.0072 0.2476; 0.7390 0.5065 0.2438; 0.7453 0.5134 0.7415; 0.7829 0.7495 0.4990", "O": "0.1478 0.1579 0.1274; 0.1258 0.1427 0.3741; 0.1425 0.1420 0.6234; 0.0737 0.1231 0.8803; 0.0593 0.4162 0.1857; 0.1768 0.4016 0.4150; 0.0550 0.3983 0.6723; 0.1663 0.4031 0.9254; 0.1611 0.6222 0.1170; 0.1077 0.6312 0.3729; 0.1411 0.6360 0.6175; 0.0966 0.6534 0.8761; 0.0879 0.9188 0.1574; 0.1837 0.9072 0.4184; 0.0732 0.9149 0.6858; 0.1846 0.9163 0.9299; 0.3830 0.1144 0.1128; 0.3687 0.1161 0.3782; 0.3902 0.1051 0.6209; 0.3259 0.1436 0.8595; 0.3066 0.3937 0.1807; 0.4244 0.3823 0.4484; 0.3130 0.3483 0.6681; 0.4251 0.3618 0.9169; 0.4101 0.6303 0.0800; 0.3322 0.6222 0.3287; 0.4192 0.6308 0.5905; 0.3361 0.6269 0.8324; 0.3328 0.8557 0.1496; 0.4244 0.8462 0.4069; 0.3122 0.8382 0.6615; 0.4206 0.8545 0.8860; 0.6619 0.1132 0.0952; 0.6363 0.1370 0.3757; 0.6353 0.1303 0.6229; 0.5675 0.1127 0.8616; 0.6132 0.3919 0.1306; 0.6777 0.3911 0.4295; 0.5633 0.4063 0.6631; 0.6759 0.4041 0.8943; 0.6402 0.6509 0.1165; 0.5819 0.6076 0.3572; 0.6606 0.6183 0.5945; 0.5759 0.6405 0.8333; 0.5722 0.9038 0.1839; 0.6781 0.8932 0.4207; 0.5560 0.8750 0.6644; 0.6737 0.8914 0.9284; 0.9135 0.1087 0.1009; 0.8826 0.0873 0.3678; 0.8899 0.1025 0.6223; 0.8153 0.1420 0.8619; 0.8269 0.3256 0.1947; 0.9340 0.3298 0.4296; 0.8113 0.3432 0.6630; 0.9199 0.3579 0.9256; 0.8691 0.5854 0.1192; 0.8481 0.5891 0.3893; 0.8966 0.6021 0.6321; 0.8533 0.6315 0.8750; 0.8281 0.8512 0.1804; 0.9505 0.8265 0.4904; 0.8055 0.8406 0.6939; 0.9369 0.8759 0.9321"}}, "notes_on_the_results": {"doubts": ["The cell that is listed as tetragonal is so only on average. It has distorted with the cell's own period, and only 46% of the Hf and Zr that could have eight bonds keep them. An undistorted tetragonal phase would lie higher."]}, "run_times": ["one phase's search with PET-MAD, and its r²SCAN+rVV10 relaxations in our DFT code, 20 runs (94 atoms): 488 to 2,644 s each on 8 vCPUs (AMD EPYC, Intel Xeon).", "tighter r²SCAN+rVV10 relaxations of the phases in our DFT code, 15 runs (94 atoms): 51 to 447 s each on 8 vCPUs (AMD EPYC, Intel Xeon).", "r²SCAN+rVV10 single points in our DFT code, with a search for lower electronic states and Bader charges (94 atoms): 1,781 s on 16 vCPUs (AMD EPYC 9755).", "the phases, bands and saddle relaxed again in r²SCAN, in our DFT code, with steps from PET-MAD (94 atoms): 2,476 s on 8 vCPUs (AMD EPYC).", "tighter r²SCAN relaxations of the phases in our DFT code (94 atoms): 531 s on 8 vCPUs (Intel Xeon).", "r²SCAN single points in our DFT code, with a search for lower electronic states (94 atoms): 578 s on 16 vCPUs (AMD EPYC).", "the phases, bands and saddle relaxed again in PBEsol, in our DFT code, with steps from PET-MAD (94 atoms): 2,612 s on 8 vCPUs (Intel Xeon).", "tighter PBEsol relaxations of the phases in our DFT code (94 atoms): 334 s on 8 vCPUs (AMD EPYC).", "PBEsol single points in our DFT code, with a search for lower electronic states (94 atoms): 155 s on 16 vCPUs (AMD EPYC).", "the phases, bands and saddle relaxed again in LDA, in our DFT code, with steps from PET-MAD (94 atoms): 2,194 s on 8 vCPUs (AMD EPYC).", "tighter LDA relaxations of the phases in our DFT code (94 atoms): 443 s on 8 vCPUs (Intel Xeon).", "LDA single points in our DFT code, with a search for lower electronic states (94 atoms): 124 s on 16 vCPUs (AMD EPYC 9755).", "HSE06 single points in our DFT code, with a search for lower electronic states (94 atoms): 3,972 s on 16 vCPUs (Intel Xeon).", "r²SCAN+rVV10 single points in our DFT code, with a search for lower electronic states, 2 runs (94 atoms): 112 to 179 s each on 16 vCPUs (AMD EPYC 9R45, Intel Xeon 6975P-C)."]}